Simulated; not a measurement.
{"formula": "Ti6SnBi", "space_group": "Amm2", "property": "relaxed structure and formation energy", "method": {"name": "r²SCAN", "program": "our DFT code", "known_error": "On alloys and other crystals with few anions or none in our tests, it missed measured formation enthalpies by 0.05 eV per atom and volumes by 1.5% on average. Its competing phases and elements may have used any of our builds. Put on one zero, their energies agreed within 0.13 meV per atom in nine of ten, but about one magnetic run in fifty ended in another state."}, "notes": ["A learned potential took the relaxation's first steps, and DFT finished it. No distortion of lower symmetry was looked for, except any that an order of spins or orbitals brings, so the crystal may be unstable against one.", "The values with spin–orbit coupling rest on a further run, with no atom moved and the spins started along c. All the others leave it out. In our tests on six compounds, our DFT code and VASP differed by 0.01 eV per atom on average in the coupling's effect on the formation energy.", "The hull is built from a list of measured and predicted phases of these elements, in the same method. Most of those were relaxed by a learned potential and then loosely by DFT, which in a few left the potential's cell as it was.", "In our tests the cohesive energies of 22 transition metals missed by 0.4 eV per atom on average, and a compound carries its elements' errors in proportion.", "Without spin–orbit coupling, which lowers free atoms of Tl, Pb, Bi and Po, the cohesive energy is too high.", "The states at the Fermi level are averaged over about 0.1 eV.", "A label such as Ti1 counts that element's sites, in the structure's order.", "The formation energy is relative to ω-Ti (lower in r²SCAN than its usual form), grey Sn and rhombohedral Bi.", "r²SCAN puts grey tin, the reference for Sn, about 0.1 eV per atom too far below white tin, the metal (against the real difference in Mehl et al., arXiv:2010.07168). So a metal's formation energy can be about 0.1 eV too high for each Sn atom, as our fit to measured intermetallics also finds, with a wide scatter. That changes its energy above the hull only where elemental Sn is a competing phase.", "r²SCAN can give a metal moments that are too large, or that the real one lacks, and can choose the wrong order."], "structure": {"cell": {"a": 4.764, "b": 6.264, "c": 9.839}, "sites": [["Ti", "2a", 0, 0, 0], ["Ti", "2b", 0.5, 0, 0.2551], ["Ti", "4d", 0, 0.239, 0.7169], ["Ti", "4e", 0.5, 0.2321, 0.5347], ["Sn", "2a", 0, 0, 0.4562], ["Bi", "2b", 0.5, 0, 0.7975]], "relaxed_in": "r²SCAN", "before_relaxation": {"source": "a calculated one from the Alexandria database", "space_group": "Amm2", "cell": {"a": 4.791, "b": 6.256, "c": 9.805}, "sites": [["Ti", "2a", 0, 0, 0], ["Ti", "2b", 0.5, 0, 0.2563], ["Ti", "4d", 0, 0.2365, 0.7177], ["Ti", "4e", 0.5, 0.2316, 0.5364], ["Sn", "2a", 0, 0, 0.4559], ["Bi", "2b", 0.5, 0, 0.8]]}}, "values": {"formation_energy_eV_per_atom": -0.251, "energy_above_hull_meV_per_atom": 15, "cohesive_energy_eV_per_atom": 4.46, "band_gap_eV": 0.0, "states_at_fermi_level_per_eV_per_atom": 0.57, "unenhanced_sommerfeld_coefficient_mJ_per_K2_per_mol_of_atoms": 1.34, "density_g_per_cm3": 6.96, "volume_Å3_per_atom": 18.35, "magnetic_order": "antiferromagnetic", "kind_of_order_is_decided_in_this_method": true, "net_moment_μB_per_formula_unit": 0.0, "formation_energy_with_spin_orbit_eV_per_atom": -0.235, "band_gap_with_spin_orbit_eV": 0.0, "states_at_fermi_level_with_spin_orbit_per_eV_per_atom": 0.57, "dimensions_of_bonding": 3, "is_polar": true, "nearest_neighbours_Å": {"Ti–Ti": 2.69, "Ti–Bi": 2.87, "Ti–Sn": 2.87}, "neighbours": {"Ti1": "10 Ti at 2.69 to 3.46 Å, 2 Bi at 3.11 Å and 2 Sn at 3.16 Å", "Ti2": "10 Ti at 2.74 to 3.46 Å, 2 Sn at 3.10 Å and 2 Bi at 3.16 Å", "Ti3": "8 Ti at 2.69 to 3.27 Å, 2 Sn at 2.87 and 2.97 Å and 2 Bi at 2.92 Å [anticuboctahedron]", "Ti4": "8 Ti at 2.74 to 3.36 Å, 2 Bi at 2.87 and 2.97 Å and 2 Sn at 2.90 Å [anticuboctahedron]", "Sn": "12 Ti at 2.87 to 3.16 Å [anticuboctahedron]", "Bi": "12 Ti at 2.87 to 3.16 Å [anticuboctahedron]"}, "lowest_mixture_of_other_formulas": [{"formula": "Ti3Bi", "space_group": "C2/m", "share_of_atoms": 0.5, "formation_energy_eV_per_atom": -0.189, "structure_is_from": "our own calculations"}, {"formula": "Ti3Sn", "space_group": "Pm-3n", "share_of_atoms": 0.5, "formation_energy_eV_per_atom": -0.344, "structure_is_by_analogy": true}], "energy_above_that_mixture_meV_per_atom": 15}, "notes_on_the_results": {"notes": ["Another structure of this formula, one from OQMD in space group Pm-3, lies 12 meV per atom below the crystal. That structure has a formation energy of −0.263 eV per atom and 18.6 Å³ per atom, and is listed with 8 atoms in its primitive cell. On its own mesh of k-points, that structure's gap is zero in r²SCAN (a full calculation may find another magnetic order)."]}, "run_times": {"relaxation_and_ground_state": ["The learned potential PET-MAD, first guess at the structure, which DFT may not use (8 atoms): 8 s on 4 vCPUs (AMD EPYC).", "Our DFT code, r²SCAN single point, 5 runs (8 atoms): from 17 s (300 k-points, light settings) to 45 s (360 k-points, spin-polarised, light settings) on 4 vCPUs (AMD EPYC), summing to 2.7 min.", "Our DFT code, r²SCAN single point, 10 runs (spin-polarised): from 17 s to 1.8 min (both of those: 16 atoms, 150 k-points, light settings) on 16 vCPUs (AMD EPYC), summing to 7.9 min.", "Our DFT code, r²SCAN relaxation, 4 runs (spin-polarised): from 26 s (8 atoms, 240 k-points, 6 steps) to 1.7 min (16 atoms, 144 k-points, 8 steps) on 16 vCPUs, summing to 3.8 min.", "Our DFT code, r²SCAN single point (8 atoms, 300 k-points, spin-polarised, light settings): 7.5 min on 4 vCPUs (AMD EPYC).", "Our DFT code, r²SCAN single point with band energies (16 atoms, 336 k-points, bands at 162 k-points, spin-polarised): 90 s on 16 vCPUs (AMD EPYC).", "Our DFT code, r²SCAN single point with density of states (16 atoms, 90 k-points, 720-point k-mesh for the density of states, spin-polarised): 28 s on 16 vCPUs (AMD EPYC).", "Our DFT code, r²SCAN+SOC single point with density of states (16 atoms, 90 k-points, 720-point k-mesh for the density of states): 2.1 min on 16 vCPUs (AMD EPYC).", "Together these used 4.9 vCPU-hours."]}}